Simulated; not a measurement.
{"series": "Core levels after a step on amorphous Ta₂O₅ with 4.7 OH per nm²: first HfL₄ binds at O–H and loses L as HL; and in this step the grafted group loses L as HL to another O–H", "what_changes": "the ligand L", "about": "These values are gathered from the members' own records, and the series may have further members that aren't given here. A pair of members is compared in the methods that have both. The methods disagree on it if two put it in opposite orders, each by more than any stated margin, and it's otherwise too close to tell if one is within that margin. Signs are counted likewise. A percentage is null where the mean size is within the margin. Agreement between methods doesn't show that they're right.", "quantities": [{"quantity": "Hf 4f7/2 binding energy from the clean face's vacuum level, in eV", "methods_and_checks": ["Plane-wave PAW DFT in VASP 6.6.1, as the difference of total energies with and without a core hole, corrected on a surface for the hole's periodic images. Each functional takes the same structure, which r²SCAN+rVV10 in our DFT code relaxed, mostly from a learned potential's proposal. Each element's binding energies are tied to one measured line, so the functionals' agreement on their size shows little, and it's their changes between members that test them. The runs have a frozen core, and on our test molecules r²SCAN's 2p shifts of Al, Si, P and S were on average 6 to 7% larger than all-electron PySCF's, by up to 0.6 eV, and some metals' were off by as large a share or more. A small shift whose initial- and final-state parts nearly cancel can be off by a larger one. A member with unlike atoms of an element gives the sort that its note names. Unless the quantity names an element, that atom can be of another element from one member to the next, as the one that binds comes first. Outside metals each face has its own zero, its vacuum level, so a change of binding energy between faces includes that of their potentials, and spectra wouldn't show it as it stands. Members can differ in their site and coverage, and their own records have the known errors."], "members": [{"member": "NEtMe", "note": "4f7/2 of Hf in C6H16HfN2, bonded to 2 N, and to 3 O of the surface; its sort is unchecked against measurements", "r²SCAN": 20.41, "HSE06": 20.42, "PBEsol": 20.09}, {"member": "NMe₂", "note": "4f7/2 of Hf in C4H12HfN2, bonded to 2 N, and to 3 O of the surface; its sort is unchecked against measurements", "r²SCAN": 20.5, "HSE06": 20.52, "PBEsol": 20.18}], "agreement": {"margin": 0.1, "all methods": {"on_each_member's_sign": {"agree": 2, "disagree": 0}, "on_each_pair's_order": {"agree": 0, "disagree": 0, "too_close_to_tell": 1}}, "HSE06 against r²SCAN": {"on_each_member's_sign": {"agree": 2, "disagree": 0}, "on_each_pair's_order": {"agree": 0, "disagree": 0, "too_close_to_tell": 1}, "mean_difference": 0.015, "mean_absolute_difference_as_percent_of_the_mean_size": 0.1, "mean_absolute_difference_in_changes_between_members_as_percent_of_their_mean_size": null}, "PBEsol against r²SCAN": {"on_each_member's_sign": {"agree": 2, "disagree": 0}, "on_each_pair's_order": {"agree": 0, "disagree": 0, "too_close_to_tell": 1}, "mean_difference": -0.32, "mean_absolute_difference_as_percent_of_the_mean_size": 1.6, "mean_absolute_difference_in_changes_between_members_as_percent_of_their_mean_size": null}}}, {"quantity": "N 1s binding energy from the clean face's vacuum level, in eV", "methods_and_checks": ["Plane-wave PAW DFT in VASP 6.6.1, as the difference of total energies with and without a core hole, corrected on a surface for the hole's periodic images. Each functional takes the same structure, which r²SCAN+rVV10 in our DFT code relaxed, mostly from a learned potential's proposal. Each element's binding energies are tied to one measured line, so the functionals' agreement on their size shows little, and it's their changes between members that test them. The runs have a frozen core, and on our test molecules r²SCAN's 2p shifts of Al, Si, P and S were on average 6 to 7% larger than all-electron PySCF's, by up to 0.6 eV, and some metals' were off by as large a share or more. A small shift whose initial- and final-state parts nearly cancel can be off by a larger one. A member with unlike atoms of an element gives the sort that its note names. Unless the quantity names an element, that atom can be of another element from one member to the next, as the one that binds comes first. Outside metals each face has its own zero, its vacuum level, so a change of binding energy between faces includes that of their potentials, and spectra wouldn't show it as it stands. Members can differ in their site and coverage, and their own records have the known errors."], "members": [{"member": "NEtMe", "note": "1s of N in C6H16HfN2, bonded to 2 C and Hf; its sort is unchecked against measurements", "r²SCAN": 402.43, "HSE06": 402.46, "PBEsol": 402.58}, {"member": "NMe₂", "note": "1s of N in C4H12HfN2, bonded to 2 C and Hf; its sort is unchecked against measurements", "r²SCAN": 402.6, "HSE06": 402.64, "PBEsol": 402.74}], "agreement": {"margin": 0.1, "all methods": {"on_each_member's_sign": {"agree": 2, "disagree": 0}, "on_each_pair's_order": {"agree": 1, "disagree": 0}}, "HSE06 against r²SCAN": {"on_each_member's_sign": {"agree": 2, "disagree": 0}, "on_each_pair's_order": {"agree": 1, "disagree": 0}, "mean_difference": 0.035, "mean_absolute_difference_as_percent_of_the_mean_size": 0.0, "mean_absolute_difference_in_changes_between_members_as_percent_of_their_mean_size": 5.9}, "PBEsol against r²SCAN": {"on_each_member's_sign": {"agree": 2, "disagree": 0}, "on_each_pair's_order": {"agree": 1, "disagree": 0}, "mean_difference": 0.145, "mean_absolute_difference_as_percent_of_the_mean_size": 0.0, "mean_absolute_difference_in_changes_between_members_as_percent_of_their_mean_size": 5.9}}}, {"quantity": "C 1s binding energy from the clean face's vacuum level, in eV", "methods_and_checks": ["Plane-wave PAW DFT in VASP 6.6.1, as the difference of total energies with and without a core hole, corrected on a surface for the hole's periodic images. Each functional takes the same structure, which r²SCAN+rVV10 in our DFT code relaxed, mostly from a learned potential's proposal. Each element's binding energies are tied to one measured line, so the functionals' agreement on their size shows little, and it's their changes between members that test them. The runs have a frozen core, and on our test molecules r²SCAN's 2p shifts of Al, Si, P and S were on average 6 to 7% larger than all-electron PySCF's, by up to 0.6 eV, and some metals' were off by as large a share or more. A small shift whose initial- and final-state parts nearly cancel can be off by a larger one. A member with unlike atoms of an element gives the sort that its note names. Unless the quantity names an element, that atom can be of another element from one member to the next, as the one that binds comes first. Outside metals each face has its own zero, its vacuum level, so a change of binding energy between faces includes that of their potentials, and spectra wouldn't show it as it stands. Members can differ in their site and coverage, and their own records have the known errors."], "members": [{"member": "NEtMe", "note": "1s of C in C6H16HfN2, bonded to 2 H, N and C; its sort is unchecked against measurements", "r²SCAN": 290.37, "HSE06": 290.41, "PBEsol": 290.37}, {"member": "NMe₂", "note": "1s of C in C4H12HfN2, bonded to 3 H and N; its sort is unchecked against measurements", "r²SCAN": 290.53, "HSE06": 290.59, "PBEsol": 290.48}], "agreement": {"margin": 0.1, "all methods": {"on_each_member's_sign": {"agree": 2, "disagree": 0}, "on_each_pair's_order": {"agree": 1, "disagree": 0}}, "HSE06 against r²SCAN": {"on_each_member's_sign": {"agree": 2, "disagree": 0}, "on_each_pair's_order": {"agree": 1, "disagree": 0}, "mean_difference": 0.05, "mean_absolute_difference_as_percent_of_the_mean_size": 0.0, "mean_absolute_difference_in_changes_between_members_as_percent_of_their_mean_size": 12.5}, "PBEsol against r²SCAN": {"on_each_member's_sign": {"agree": 2, "disagree": 0}, "on_each_pair's_order": {"agree": 1, "disagree": 0}, "mean_difference": -0.025, "mean_absolute_difference_as_percent_of_the_mean_size": 0.0, "mean_absolute_difference_in_changes_between_members_as_percent_of_their_mean_size": 31.2}}}, {"quantity": "shift from the substrate's own line, of a surface atom that the species has changed, in eV", "methods_and_checks": ["Plane-wave PAW DFT in VASP 6.6.1, as the difference of total energies with and without a core hole, corrected on a surface for the hole's periodic images. Each functional takes the same structure, which r²SCAN+rVV10 in our DFT code relaxed, mostly from a learned potential's proposal. Each element's binding energies are tied to one measured line, so the functionals' agreement on their size shows little, and it's their changes between members that test them. The runs have a frozen core, and on our test molecules r²SCAN's 2p shifts of Al, Si, P and S were on average 6 to 7% larger than all-electron PySCF's, by up to 0.6 eV, and some metals' were off by as large a share or more. A small shift whose initial- and final-state parts nearly cancel can be off by a larger one. A member with unlike atoms of an element gives the sort that its note names. Unless the quantity names an element, that atom can be of another element from one member to the next, as the one that binds comes first. Outside metals each face has its own zero, its vacuum level, so a change of binding energy between faces includes that of their potentials, and spectra wouldn't show it as it stands. Members can differ in their site and coverage, and their own records have the known errors."], "members": [{"member": "NEtMe", "note": "1s of surface O bonded to Ta, and to Hf of the species; its sort is unchecked against measurements", "r²SCAN": -0.54, "HSE06": -0.58, "PBEsol": -0.53}, {"member": "NMe₂", "note": "1s of surface O bonded to Ta, and to Hf of the species; its sort is unchecked against measurements", "r²SCAN": -0.63, "HSE06": -0.69, "PBEsol": -0.63}], "agreement": {"margin": 0.1, "all methods": {"on_each_member's_sign": {"agree": 2, "disagree": 0}, "on_each_pair's_order": {"agree": 0, "disagree": 0, "too_close_to_tell": 1}}, "HSE06 against r²SCAN": {"on_each_member's_sign": {"agree": 2, "disagree": 0}, "on_each_pair's_order": {"agree": 0, "disagree": 0, "too_close_to_tell": 1}, "mean_difference": -0.05, "mean_absolute_difference_as_percent_of_the_mean_size": 8.5, "mean_absolute_difference_in_changes_between_members_as_percent_of_their_mean_size": null}, "PBEsol against r²SCAN": {"on_each_member's_sign": {"agree": 2, "disagree": 0}, "on_each_pair's_order": {"agree": 0, "disagree": 0, "too_close_to_tell": 1}, "mean_difference": 0.005, "mean_absolute_difference_as_percent_of_the_mean_size": 0.9, "mean_absolute_difference_in_changes_between_members_as_percent_of_their_mean_size": null}}}]}